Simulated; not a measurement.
{"formula": "CsCO2N4", "space_group": "P-1", "property": "refractive index and optical absorption", "method": {"name": "r²SCAN by independent particles, moved to HSE06's gap, without excitons, local fields, phonons or spin–orbit coupling", "program": "dft", "known_error": "In our tests on 54 crystals with direct gaps over 1.2 eV, it missed the refractive index measured below the gap by 3% on average, while Abbe numbers were about a quarter too high, and absorption near the edge was often only half the measured."}, "notes": ["Local fields, which are strong in a molecule or a molecular ion, would lower the index most along its bonds, and can halve the birefringence, though they hardly changed a carbonate's.", "The onsets share the error of HSE06's gap. In our tests on 150 semiconductors to which it gave 1 to 4 eV, HSE06 missed the measured gap by 0.3 eV on average, and was up to about 1 eV too narrow in ionic ones.", "The remaining notes are on the crystal's structure and ground state.", "The gap in r²SCAN is typically 20 to 30% too narrow, by our tests."], "values": {"refractive_index_at_long_wavelengths": 1.87, "electronic_permittivity": 3.49, "refractive_index_at_589_nm": 2.0, "refractive_index_at_589_nm_by_polarisation": {"at 34° from c": 1.55, "nearly perpendicular to the ac plane": 1.91, "at 32° from a": 2.43}, "birefringence_at_long_wavelengths": 0.706, "birefringence_at_589_nm": 0.883, "abbe_number": null, "onset_of_direct_absorption_at_1_per_μm_eV": 2.69, "onset_above_band_gap_eV": 0.02, "onset_of_direct_absorption_at_10_per_μm_eV": 3.33, "direct_absorption_at_589_nm_per_μm": 0, "efficiency_of_an_ideal_solar_cell_0.5_μm_thick_by_direct_absorption_percent": 7.9}, "structure": {"cell": {"a": 5.437, "b": 7.432, "c": 7.423, "alpha": 61.8, "beta": 87.92, "gamma": 69.71}, "sites": [["Cs", "2i", 0.2077, 0.0944, 0.1972], ["C", "2i", 0.2005, 0.4675, 0.6179], ["O", "2i", 0.2739, 0.5335, 0.136], ["O", "2i", 0.3735, 0.7484, 0.669], ["N", "2i", 0.0487, 0.677, 0.4768], ["N", "2i", 0.1511, 0.2915, 0.641], ["N", "2i", 0.4235, 0.4001, 0.7489], ["N", "2i", 0.4963, 0.4545, 0.2428]], "relaxed_in": "r²SCAN", "starting_structure": "a measured one from the Crystallography Open Database"}, "ground_state": {"method": "r²SCAN", "program": "dft", "energy_above_hull_meV_per_atom": 674, "magnetic_order": "none"}, "notes_on_the_results": {"notes": ["Every transition is moved up by 1.01 eV, which makes the least direct gap 2.69 eV, as in HSE06. That is also its band gap, to within 0.02 eV.", "The transition across r²SCAN's least direct gap, at Γ, is weak: its Kane energy 2|p|²/m is 0.03 eV, as a mean over polarisations. The first transition at that point whose mean Kane energy is 1 eV or more lies 0.92 eV higher.", "Some polarisation reaches 1 per μm at 2.69 eV, and each has done so by 3.31 eV. But they don't all reach it at once until 4.79 eV.", "Up to 10 eV, the mean ε₂, smoothed by 0.1 eV, has 6 peaks, of which the lowest in energy and the most prominent are 7.0 at 3.8 eV, 1.4 at 5.8 eV, 2.5 at 6.8 eV and 3.3 at 7.3 eV.", "The mean index rises by 0.1585 from 656 to 486 nm, for an Abbe number of 6.3, which doesn't count, since the crystal absorbs at or near those wavelengths.", "Sunlight (AM1.5G) offers 4.3 mA/cm² above the band gap of 2.67 eV, of which a film 500 nm thick on a mirror, with no reflection at its front, absorbs 3.6. With only the radiative loss of a perfect absorber with that gap, a film's efficiency would be 7.9%."]}, "run_times": {"this_property": ["HSE06 single point with band energies (16 atoms, 45 k-points, bands at 8 k-points): 43 s on 16 vCPUs (Intel Xeon).", "r²SCAN single point with independent-particle optics (16 atoms, 72 k-points, 36-point k-mesh for the optics, 97 bands, k·p interpolation between the k-points): 45 s on 4 vCPUs (Intel Xeon).", "r²SCAN single point with independent-particle optics (16 atoms, 72 k-points, 1 k-point for the optics, 24 empty bands): 25 s on 4 vCPUs (Intel Xeon).", "Together these used 16 vCPU-minutes."]}}